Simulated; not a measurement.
{"step": "Si–H + H₂O → Si–OH + H₂", "site": "a dangling bond on Si, backed by three Si (a centre of the Pb family)", "place": "0.9 Å into the Si from interface 1, Si(001) under SiO₂", "stack": "SiO₂ on Si(001) (model 3)", "series": ["a molecule that takes the H off one passivated site (at H106, a dangling bond on Si, backed by three Si (a centre of the Pb family)) in a stack of SiO₂ on Si(001) (model 3), by the molecule", "the step X–H + H₂O → X–OH + H₂ (X is the site's own atom), at the dangling bonds in a stack of SiO₂ on Si(001) (model 3)", "X–H + H₂O → X–OH + H₂ (X is the site's own atom), at the dangling bond that H106 leaves in a stack of SiO₂ on Si(001) (model 3), and in stacks of the same bonding, by the channel's share of Ge"], "model": "The clean cell has 208 atoms and is 10.9 × 10.9 Å in the plane. It repeats 18 Å of Si and 12 Å of amorphous SiO₂, with no vacuum. In the plane the Si has r²SCAN's lattice constant (a = 5.444 Å). The film is one small, fully bonded network of about 2.2 g/cm³, which stands in for the glass. The channel's atoms with one, two and three bonds to O number 2, 5 and 2 at interface 1, and 2, 5 and 0 at interface 2. The cell is one of 48 networks that were annealed by switching bonds under a model of springs, with six H atoms on chosen sorts of site. The learned potential PET-MAD relaxed the lowest, and r²SCAN chose among eight for a low energy, a clean gap, a small field in the channel and a usual density. The cell was aged until 47 anneals and pushes with PET-MAD proposed nothing that r²SCAN put 0.01 eV lower. r²SCAN then relaxed its atoms and its period. A real interface has many local structures, and this is only one. The disorder of so small a cell leaves a built-in field of about 0.5 V/nm in the film, in HSE06, which shifts its levels with depth.", "method": "Plane-wave PAW DFT in our DFT code, with waves that fade out about a cutoff of 510 eV and end at 561, the one k-point (¼, ¼, ¼) and 0.01 eV of Gaussian smearing. A model of springs sketched routes for this step, with its possible partners and the sides from which they meet. A learned potential followed those, and proposed 3 routes. The meta-GGA r²SCAN took a single point at each one's top, and relaxed the ends of each, with all atoms free in a fixed lattice. It ran a climbing-image nudged elastic band of five inner images on 3 of them, and the one with about the lowest top is given, with a preference for the named bonds and for low ends. The screened hybrid HSE06 then relaxed that route's ends and band again. The values in the double range-separated hybrid HISS are single points on HSE06's structures. The values in r²SCAN+rVV10 and the GGA RPBE are single points on r²SCAN's structures. The periodic images of each stage's fitted dipole are removed by this study's own model of layered dielectrics. Every functional's start, top and end were solved with a search for lower electronic states. This is one step at one site of one model, and another mechanism can be lower. The energies have no vibrations, tunnelling or temperature.", "known_errors": "Against 10 measured activation energies of H₂'s reaction with dangling bonds and of the H's loss, with zero-point terms, HSE06 was 0.35 eV off on average (16% of their size). That missed our marks, but beat predicting no change between like cases. The others' mean misses were: HISS 0.36 eV (17%), r²SCAN 0.39 eV (18%). At the Si and Ge of a channel, its barriers counted from H₂ in the gas were on average 0.33 eV too low (21%), and its energies to free an H atom 0.48 eV too high (18%). Some of the measured barriers count from H₂ dissolved in the oxide, which could move that first error by 0.1 eV (6%) either way. Those are all in Si, SiGe, SiC or SiO₂, and no other material's, passivant's or step's energy was checked. In 162 cases drawn at random, a wider search from another seed found a top over 0.1 eV lower in r²SCAN for 11, by up to 1.05 eV (65% of its barrier). In 124 cases, VASP's r²SCAN barrier on the same structures differed by 0.01 eV on average (0.9%).", "notes": ["In r²SCAN another route's start, with the reactants placed otherwise, lies 0.31 eV under this one's, so the barrier from there is that much higher."], "conventions": "The reaction energy is the end's less the start's. Each is this route's own local minimum, with the reactants or the products side by side, and their lowest form can lie well under it. Atoms keep their numbers in the clean stack, but for added ones and the site's own H, which follow those, and z runs across the layers. Each near atom is given in one periodic image, so a bond may cross the cell's edge. An IAO charge is an atom's charge in our DFT code's intrinsic atomic orbitals.", "bonds_in_HSE06": {"broken": ["Si100–H209", "O210–H212"], "formed": ["Si100–O210", "H209–H212"]}, "barrier_eV": {"HSE06": 1.29, "HISS": 1.47, "r²SCAN": 1.27, "r²SCAN+rVV10": 1.27, "RPBE": 1.11}, "reverse_barrier_eV": {"HSE06": 1.76, "HISS": 1.94, "r²SCAN": 1.79, "r²SCAN+rVV10": 1.78, "RPBE": 1.69}, "reaction_energy_eV": {"HSE06": -0.47, "HISS": -0.47, "r²SCAN": -0.52, "r²SCAN+rVV10": -0.51, "RPBE": -0.58}, "eV over the neutral passivated site alone and H₂O in the gas": {"start": {"HSE06": 0.28, "HISS": 0.2, "r²SCAN": 0.04, "r²SCAN+rVV10": -0.17, "RPBE": 0.74}, "top": {"HSE06": 1.57, "HISS": 1.68, "r²SCAN": 1.31, "r²SCAN+rVV10": 1.1, "RPBE": 1.85}, "end": {"HSE06": -0.19, "HISS": -0.26, "r²SCAN": -0.48, "r²SCAN+rVV10": -0.68, "RPBE": 0.16}}, "agreement_of_the_functionals": {"spread_of_the_barrier": "0.36 eV, or 28% of HSE06's barrier", "all_give_the_reaction_energy_one_sign": true}, "paths": {"HSE06": {"distance_along_it_angstrom": [0.0, 1.48, 3.15, 4.55, 5.62, 6.65, 7.39], "uncorrected_energy_eV": [0.0, 0.34, 1.29, -0.25, -0.43, -0.45, -0.46], "lengths_angstrom": {"Si100–H209": [1.48, 1.49, 1.77, 2.84, 3.15, 3.37, 3.33], "Si100–O210": [3.14, 2.59, 1.8, 1.64, 1.64, 1.64, 1.64], "H209–H212": [2.35, 2.04, 1.09, 0.74, 0.74, 0.74, 0.74], "O210–H212": [0.96, 0.96, 1.16, 2.09, 2.18, 2.26, 2.24]}}, "r²SCAN": {"distance_along_it_angstrom": [0.0, 1.53, 3.13, 4.76, 6.38, 7.29, 8.63], "uncorrected_energy_eV": [0.0, 0.38, 1.27, -0.36, -0.5, -0.44, -0.52], "lengths_angstrom": {"Si100–H209": [1.48, 1.5, 1.76, 2.94, 3.32, 3.27, 3.32], "Si100–O210": [3.2, 2.58, 1.81, 1.65, 1.65, 1.65, 1.65], "H209–H212": [2.27, 2.06, 1.1, 0.74, 0.74, 0.74, 0.74], "O210–H212": [0.96, 0.96, 1.17, 2.13, 2.28, 2.45, 2.24]}}}, "hydrogen's_vibrations_in_r²SCAN": {"moving_atoms_with_all_others_held": ["H209", "H212"], "harmonic_modes_per_cm": {"start": [373, 565, 695, 1094, 2169, 3724], "top": ["1281i", 425, 905, 1193, 1675, 1837], "end": [229, 343, 421, 458, 535, 4413]}, "zero_point_energy_to_add_eV": {"barrier": {"H": -0.16, "D": -0.113}, "reverse_barrier": {"H": -0.022, "D": -0.016}, "reaction_energy": {"H": -0.138, "D": -0.097}}}, "rates": {"about": "Estimates as (kT/h) exp(−barrier/kT), with any zero-point term above, and with no entropy or tunnelling. They are for atoms that already lie as at that end, so the supply of a reactant isn't in them. A barrier under 0.15 eV has none, nor has a path with no top between its ends, or an end that is held or that lies over a dip. The isotope ratio is from the harmonic partition functions of the modes above. An error of 0.1 eV is a factor of 18 at 125 °C, and of 6 at 400 °C.", "forward at 125 °C": {"log10_per_second": {"HSE06": -1.4, "HISS": -3.7, "r²SCAN": -1.1, "r²SCAN+rVV10": -1.1, "RPBE": 0.9}, "spread_in_decades": 4.6, "rate_over_that_with_D_for_every_moving_H": 4.7}, "forward at 400 °C": {"log10_per_second": {"HSE06": 4.7, "HISS": 3.3, "r²SCAN": 4.8, "r²SCAN+rVV10": 4.8, "RPBE": 6.0}, "spread_in_decades": 2.7, "rate_over_that_with_D_for_every_moving_H": 2.7}, "reverse at 125 °C": {"log10_per_second": {"HSE06": -9.1, "HISS": -11.4, "r²SCAN": -9.5, "r²SCAN+rVV10": -9.3, "RPBE": -8.2}, "spread_in_decades": 3.2, "rate_over_that_with_D_for_every_moving_H": 2.2}, "reverse at 400 °C": {"log10_per_second": {"HSE06": 0.1, "HISS": -1.2, "r²SCAN": -0.1, "r²SCAN+rVV10": 0.0, "RPBE": 0.7}, "spread_in_decades": 1.9, "rate_over_that_with_D_for_every_moving_H": 2.1}}, "electrons_in_HSE06": {"gap of Si, eV": 1.13, "start": {"iao_charges": {"H209": -0.07, "O210": -0.79, "H211": 0.38, "H212": 0.38, "Si100": 0.06}}, "top": {"iao_charges": {"H209": -0.23, "O210": -0.73, "H211": 0.39, "H212": 0.31, "Si100": 0.4}}, "end": {"iao_charges": {"H209": -0.02, "O210": -0.82, "H211": 0.39, "H212": 0.02, "Si100": 0.53}}}, "ends_in_HSE06": {"start": [{"atom": "H209", "bonds_angstrom": {"Si100": 1.481}}, {"atom": "O210", "bonds_angstrom": {"H212": 0.957, "H211": 0.967}, "bond_angles_degrees": [105.5]}, {"atom": "H211", "bonds_angstrom": {"O210": 0.967}}, {"atom": "H212", "bonds_angstrom": {"O210": 0.957}}, {"atom": "Si100", "bonds_angstrom": {"H209": 1.481, "Si105": 2.314, "Si92": 2.314, "Si93": 2.369}, "bond_angles_degrees": [100.5, 103.9, 112.4, 112.6, 113.2, 114.6]}], "end": [{"atom": "H209", "bonds_angstrom": {"H212": 0.743}}, {"atom": "O210", "bonds_angstrom": {"H211": 0.964, "Si100": 1.641}, "bond_angles_degrees": [121.6]}, {"atom": "H211", "bonds_angstrom": {"O210": 0.964}}, {"atom": "H212", "bonds_angstrom": {"H209": 0.743}}, {"atom": "Si100", "bonds_angstrom": {"O210": 1.641, "Si105": 2.315, "Si92": 2.346, "Si93": 2.36}, "bond_angles_degrees": [102.7, 107.5, 108.4, 110.5, 111.7, 115.2]}]}, "near_atoms_in_HSE06_angstrom": {"start": {"H212": [1.18, 1.33, 0.84], "H209": [0.17, -0.02, -0.8], "O210": [1.47, 1.9, 0.13], "H211": [0.68, 2.39, -0.16], "Si100": [1.25, -0.82, -1.44], "O197": [-2.42, 1.79, 0.25], "O107": [-1.7, 1.41, -2.21], "O192": [-1.98, 0.37, 2.39], "Si105": [2.63, -1.85, 0.1], "O108": [-0.49, 3.21, -1.12], "Si97": [-1.99, 2.55, -1.11], "O172": [1.97, 1.2, 2.67], "Si92": [0.12, -2.26, -2.85], "O174": [3.2, -0.57, 0.98], "O190": [-1.65, -3.18, -0.16], "O200": [2.05, -2.89, 1.24], "Si135": [2.97, -0.06, 2.51], "Si93": [2.83, 0.52, -2.6], "O204": [-2.53, -2.26, 2.09], "Si131": [-2.98, -2.71, 0.61], "O206": [2.27, -1.28, 3.31], "Si134": [-2.62, -0.97, 3.06], "Si117": [1.87, -2.79, 2.85], "Si90": [0.3, 3.52, -2.6], "O157": [0.56, 3.39, 2.76], "O183": [0.35, -3.18, 3.2], "Si127": [2.04, 2.8, 2.98], "O171": [4.18, 2.58, -0.13], "O203": [2.34, 4.56, -0.18], "Si101": [4.55, 1.66, -1.41], "O188": [3.13, 3.54, 2.07], "Si123": [3.6, 3.9, 0.58], "Si98": [1.52, 5.14, -1.46]}, "top, those over 0.1 Å from the start": {"H212": [0.0, 0.0, 0.0], "H209": [-0.17, -1.06, -0.19], "O210": [0.8, 0.77, -0.34], "H211": [0.48, 1.63, -0.7], "Si100": [1.21, -0.73, -1.24], "O108": [-0.36, 3.07, -1.11], "O172": [1.98, 1.28, 2.49], "Si92": [0.12, -2.16, -2.75], "O174": [3.32, -0.58, 0.97], "O206": [2.22, -1.19, 3.25], "O171": [4.06, 2.5, -0.1], "O203": [2.29, 4.48, -0.21]}, "end, those over 0.1 Å from the start": {"H212": [-0.05, -0.81, 1.32], "H209": [-0.14, -1.54, 1.47], "O210": [0.44, 0.35, -0.52], "H211": [0.35, 1.27, -0.79], "Si100": [1.35, -0.71, -1.39], "O108": [-0.37, 3.05, -1.09], "O172": [1.94, 1.27, 2.48], "Si92": [0.13, -2.17, -2.76], "O200": [2.15, -2.91, 1.25], "Si93": [2.91, 0.51, -2.67], "O171": [4.03, 2.5, -0.13]}}, "other_routes_in_r²SCAN": ["Its top lies 0.13 eV over the given one's.", "Its top lies 0.16 eV over the given one's."], "run_times": ["r²SCAN relaxation in our DFT code (208 atoms): 37 s on 16 vCPUs (AMD EPYC).", "r²SCAN single point with a search for lower states in our DFT code, 4 runs (208 to 211 atoms): 67 to 91 s each on 16 vCPUs (AMD EPYC).", "sketches of the reaction's routes from a model of springs: 4 s on 2 vCPUs (AMD EPYC).", "searches for saddles and their ends with a learned potential, and not DFT (211 atoms): 46 s on one shared H100.", "r²SCAN single point in our DFT code, 3 runs (211 atoms): 35 to 57 s each on 16 vCPUs (AMD EPYC, Intel Xeon).", "r²SCAN relaxation of a reaction's end in our DFT code, 6 runs (211 atoms): 82 to 189 s each on 16 vCPUs (AMD EPYC, Intel Xeon).", "r²SCAN elastic band in our DFT code, 3 runs (211 atoms): 921 to 1,477 s each on 16 vCPUs (AMD EPYC, Intel Xeon).", "HSE06 relaxation in our DFT code (208 atoms): 17 s on one H200.", "HSE06 single point with a search for lower states in our DFT code (208 atoms): 27 s on one H200.", "HSE06 relaxation of a reaction's end in our DFT code, 2 runs (211 atoms): 221 to 381 s each on 16 vCPUs (AMD EPYC, Intel Xeon 6975P-C).", "HSE06 elastic band in our DFT code (211 atoms): 3,987 s on 16 vCPUs (Intel Xeon).", "HSE06 single point with a search for lower states in our DFT code, 3 runs (211 atoms): 920 to 1,727 s each on 16 vCPUs (Intel Xeon, Intel Xeon 6975P-C, Intel Xeon Platinum 8488C).", "HISS single point with a search for lower states in our DFT code, 3 runs (211 atoms): 1,267 to 1,589 s each on 16 vCPUs (AMD EPYC 9755, Intel Xeon, Intel Xeon 6975P-C).", "HISS single point with a search for lower states in our DFT code (208 atoms): 50 s on one H200.", "RPBE single point with a search for lower states in our DFT code, 4 runs (208 to 211 atoms): 44 to 71 s each on 16 vCPUs (AMD EPYC, Intel Xeon 6975P-C).", "r²SCAN+rVV10 single point with a search for lower states in our DFT code, 4 runs (208 to 211 atoms): 80 to 311 s each on 16 vCPUs (AMD EPYC, Intel Xeon).", "r²SCAN displacements of hydrogen in our DFT code, 3 runs (211 atoms): 201 to 595 s each on 16 vCPUs (AMD EPYC, Intel Xeon)."]}